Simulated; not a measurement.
{"formula": "LiZnN", "space_group": "F-43m", "property": "large polarons", "method": {"name": "r²SCAN, by Fröhlich's model and Feynman's solution of it, from the band masses, the Born charges and the vibrations at Γ", "program": "dft", "known_error": "In our tests on six simple semiconductors and halides, the electrons' coupling lay within 20% of the value that follows from measurements in five (listed by Devreese, arXiv:cond-mat/0004497) and was half of it in CuCl (whose measured phonon we took from memory), and holes, edges of d or f bands and compounds of Pb, Bi or Po weren't tested."}, "notes": ["Masses are in electron masses, at the polar phonons' energy from each band edge, and α is the Fröhlich coupling. The model leaves out short-range forces, which can trap a carrier whatever its α."], "caution": "Some of these results are doubtful; see the notes after them.", "values": {"electron_frohlich_coupling": 0.463, "electron_polaron_binding_meV": 33, "electron_polaron_mass_m_e": 0.16, "hole_frohlich_coupling": 1.1, "hole_polaron_binding_meV": 80, "hole_polaron_mass_m_e": 1.2, "mean_longitudinal_polar_phonon_meV": 71}, "structure": {"cell": {"a": 4.863}, "sites": [["Li", "4a", 0, 0, 0], ["Zn", "4b", 0.5, 0.5, 0.5], ["N", "4c", 0.25, 0.25, 0.25]], "relaxed_in": "r²SCAN", "starting_structure": "a measured one from the Crystallography Open Database"}, "ground_state": {"method": "r²SCAN", "program": "dft", "energy_above_hull_meV_per_atom": 0, "magnetic_order": "none"}, "notes_on_the_results": {"notes": ["ε∞ is 6.44 and ε₀ is 14.6, and 1/ε∞ − 1/ε₀, as a mean over directions, is 0.0867. The longitudinal polar modes that screen most lie between 50 and 76 meV.", "Electrons, at Γ: the conductivity mass is 0.15, and α uses ⟨√m⟩² = 0.15. Summed over the polar modes, α is 0.46, and with a mean phonon of 71 meV the length √(ħ/2mω) is 19.0 Å. The polaron is bound by 33.1 meV, and its mass is 0.16.", "Holes, at Γ: the conductivity mass is 0.93, and α uses ⟨√m⟩² = 0.84, over 3 bands. Summed over the polar modes, α is 1.10, and with a mean phonon of 71 meV the length √(ħ/2mω) is 8.0 Å. The polaron is bound by 79.7 meV, and its mass is 1.2. By direction and band, the masses run from about 0.13 to 3.5 or more, so one mass stands for them only roughly.", "With so narrow a calculated gap, ε∞ and a light band's mass can be far off, and the polarons' values with them.", "The remaining notes are on the crystal's structure and ground state.", "Learned potentials relaxed some other structures of this formula and put them higher, and DFT didn't calculate them, so one may still be lower.", "At its size, the gap in r²SCAN is typically 20 to 40% too narrow, by our tests, and can be under half the real one."]}, "run_times": {"this_property": ["r²SCAN DFPT Γ-point phonons, permittivity and Born charges with their ground state (3 atoms, 9×9×9 k-mesh, 12×12×12 k-mesh for the density and further k-points of its own for the field's response): 19 s on 4 vCPUs (AMD EPYC).", "r²SCAN single point with band energies (3 atoms, 7×7×7 k-mesh, bands at 49 k-points): 4 s on 4 vCPUs (AMD EPYC).", "Together these used 92 vCPU-seconds."]}}